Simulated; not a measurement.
{"fragment": "Al(CH3)3", "formula": "AlC3H9", "covered_by": "I*, 6 in the cell, or 5.2 a nm²", "face": "Al₃Sc(111)", "about": "Part of a network of reactions for the thermal atomic layer deposition of Al3Sc on itself. The slab was cut from the crystal at rev-vdW-DF2's lattice (a = 4.094 Å), and is 7.3 Å thick, with its lowest 50% of atoms held and Al and Sc outermost. In rev-vdW-DF2 it had the lowest surface energy of 9 endings of 5 low-index faces that aren't polar, each in its smallest cell, at chemical potentials midway between those of the film's equilibria with its two neighbouring solids. In rev-vdW-DF2's tests of this slab with Cl, CO and an adatom, a finer k-mesh than the energies' moved an energy of adsorption by up to 0.03 eV (2.3%), a wider cell (where the site was the same) by 0.04 eV (2.8%), and more held layers by 0.11 eV (7.6%), where the percentages are of those energies' mean size.", "method": "Plane-wave PAW DFT in our DFT code. rev-vdW-DF2 made the structures and vibrations, from starts that learned potentials proposed, and r²SCAN+rVV10, optB88-vdW and RPBE are single points on those structures. optB88-vdW is close kin to rev-vdW-DF2, so their agreement shows little. RPBE has no dispersion, so it binds large fragments too weakly, to the slab and to each other. A star marks what is adsorbed. Energies are electronic, with no zero-point energy unless they say so. PET-MAD ran with D3 dispersion. The slab is Al48Sc16, with its lowest 32 atoms held, in a cell of 1.16 nm² by 27.5 Å, with a dipole correction. Its k-mesh is 2×2 shifted for structures and 3×3 shifted for energies, which are extrapolated from a Gaussian smearing of 0.2 eV. Each energy had a search for lower electronic states. rev-vdW-DF2's also tested for a magnet, and the other methods have spin only where it found one. In a bond or a structure the slab's atoms are marked (s) and the layer's (l), and z is from the slab's highest atom under the layer alone. Atoms count as bonded within 1.22 times the sum of their covalent radii plus 0.1 Å, and hollows of different stacking aren't told apart. Wavenumbers are with the slab held still, so by the reduced mass the stretch of a bond to one of its atoms is too low, by up to about half where that atom is much the lighter. The layer is held still too, so the stretch of a heavy atom's bond to one of its light atoms can be several times too low. The layer's copies are spectators, and whatever the equation names is added to them. Every structure has that same count, which stay whole on the slab but are arranged anew, and its energy is taken against the layer alone, as its own search arranged it, which needn't be the lowest way. What is added can squeeze the spectators into the rest of a small cell, which can cost more than on a wide face at this coverage. Only a metal atom that is added, bare or in a complex, may bond to spectators, and not if one of its ligands is their like. Any other bond to one counts as another species, and so as another step. Whether such a layer would form, or last at a process's temperature, isn't tested here.", "the_layer_alone_in_rev-vdW-DF2": {"copies_by_their_bonds": {"I to 2 Al and 1 Sc": 4, "I to 1 Al and 1 Sc": 2}}, "known_errors": ["Against 9 binding energies of H, O and small molecules on Ru, Rh and Ir, derived from measurements, the mean absolute error was 0.33 eV (29% of the mean size) in rev-vdW-DF2, 0.49 (43%) in r²SCAN+rVV10, 0.33 (29%) in optB88-vdW and 0.29 (25%) in RPBE. In rev-vdW-DF2, all of them were too strong. RPBE's error is mostly that of NH₃ and two alkanes, which it binds too weakly or not at all. In rev-vdW-DF2, 7 differences between them of over 0.2 eV (0.61 on average) were 25% off, and 100% had the right sign. So rev-vdW-DF2 missed our pass mark (0.2 eV and 25%, with differences under 50% off and 85% right in sign). Trends between faces are barely tested. No measured case had a halogen, a precursor or a large ligand, or was on Mo or a compound.", "In all 26 whole reactions that were checked against tabulated enthalpies (of metal halides, carbonyls and RuO₄), all four methods put the way from the gaseous precursor to the film too far uphill, by a mean 1.6 to 1.9 eV a molecule (47% to 57% of the mean size). Their spread doesn't show this error, and how it's shared among the steps is unknown.", "That check is of clean faces. Among spectators only two values were checked, water's binding among O on Ru and CO's barrier to burning among O on Rh (with 0.44 of a layer, against the measured 0.5), and the mean absolute error was 0.18 eV (20% of the mean size) in rev-vdW-DF2, 0.33 (37%) in r²SCAN+rVV10, 0.18 (21%) in optB88-vdW and 0.27 (30%) in RPBE. These are too few for a pass.", "A lower arrangement may exist. A fragment that is no step's reactant has seldom had such a start.", "Of 161 random states and tops on covered faces, a search twice as long from another seed found one lower by over 0.1 eV for 29 (18%), by 1.12 eV at most, and only a higher one for 25. It found one for 1 of the 2 that had none.", "In 14 random cases with no spin in the narrower cells, VASP's r²SCAN+rVV10 gave the saddles' heights over their two ends within 0.008 eV of this program's on average (1.0% of their mean size), and 0.04 eV at worst."], "search": "The learned potential PET-MAD relaxed 56 starts, and then 48 changes to the lowest. The starts brought the free molecule down onto the layer or into a hole in it, or took its poses from the clean face, so a lower form may lie behind a barrier. Another learned potential relaxed the lowest again. DFT relaxed 5 of the proposed structures.", "reaction": "Al(CH3)3(g) → Al(CH3)3*", "its_energy_eV": {"covered": {"rev-vdW-DF2": -0.57, "r²SCAN+rVV10": -0.66, "optB88-vdW": -0.68, "RPBE": 0.43, "range": "1.11 eV, 190% of their mean size (0.11 eV without RPBE)", "signs": "differ, but only by RPBE's"}, "clean": {"rev-vdW-DF2": -1.07, "r²SCAN+rVV10": -1.15, "optB88-vdW": -1.11, "RPBE": -0.2}}, "rise_from_the_clean_face_eV": {"rev-vdW-DF2": 0.5, "r²SCAN+rVV10": 0.5, "optB88-vdW": 0.42, "RPBE": 0.62, "range": "0.20 eV, 39% of their mean size (0.08 eV without RPBE)", "signs": "agree"}, "entrance": "PET-MAD pressed the molecule through the layer onto the slab and lifted it off in several ways, and DFT relaxed only the highest point of the lowest one or two, with the height of its centre held and springs that keep its bonds from stretching far, which can raise it. A point whose layer then moved by over 0.8 Å is passed over, so the easiest way in may be lower. It lay 5.1 Å from the slab, and at -0.14 eV against the free molecule in rev-vdW-DF2. So no clear barrier over the gas was seen, but the potential may hide one further in.", "in_rev-vdW-DF2": {"bonded": "C to 1 Sc; Al to a spectator's I", "bonded_on_the_clean_face": "Al to 2 Al and 1 Sc; C to 1 Sc; H to 1 Sc", "bonds_to_the_slab_Å": {"C10–Sc(s)": [2.73]}, "own_bonds_Å": {"Al1–C2": 1.97, "Al1–C6": 1.97, "Al1–C10": 2.01}, "bader_charge_e": -0.07, "bader_charges_e": {"Al1": 2.24, "C2": -0.71, "C6": -0.72, "C10": -0.73}, "work_function_eV": {"the_layer_alone": 4.58, "with_it": 4.68}, "wavenumbers_cm-1": "45 68 73 83 89 107 124 140 168 180 195 260 506 564 577 594 618 659 682 717 806 1029 1175 1181 1357 1375 1393 1398 1400 1408 2804 2902 2918 2921 2982 2987 2994 3004 3013", "to_the_nearest_spectators_Å": ["Al1–I(l) 3.02", "H13–I(l) 3.16", "H12–I(l) 3.20"], "structure_Å": "Al1 0.00 0.00 4.11; C2 -0.12 1.41 5.47; H3 0.62 1.20 6.27; H4 0.10 2.42 5.09; H5 -1.11 1.44 5.96; C6 -0.37 -1.87 4.58; H7 -1.30 -1.99 5.15; H8 0.44 -2.26 5.21; H9 -0.44 -2.54 3.70; C10 1.24 0.29 2.55; H11 2.29 0.39 2.84; H12 1.12 -0.62 1.92; H13 0.92 1.22 2.04; Sc(s) 1.30 0.35 -0.18; I(l) -2.51 0.70 2.57; I(l) -0.51 4.01 2.39; I(l) 2.49 -3.50 2.28"}, "notes": ["Al(CH3)3* is bound differently on the clean face (Al to 2 Al and 1 Sc; C to 1 Sc; H to 1 Sc), so the two faces' values are of unlike states."], "run_times": ["a search for a fragment's layers with the learned potential PET-MAD (76 atoms): 1,589 s on 16 vCPUs (AMD EPYC).", "anneals by molecular dynamics, and relaxations with a learned potential, and not DFT (70 atoms): 92 s on one shared H100.", "relaxations with a learned potential, and not DFT, 2 runs (70 to 83 atoms): 1 to 2 s each on one shared H100.", "rev-vdW-DF2 relaxation of a slab in our DFT code, 9 runs (70 to 83 atoms): 42 to 237 s each on 16 vCPUs (AMD EPYC, Intel Xeon).", "rev-vdW-DF2 single point on a slab in our DFT code, with a search for lower electronic states, 8 runs (70 to 83 atoms): 15 to 459 s each on 16 vCPUs (AMD EPYC, Intel Xeon).", "a search for a fragment's poses with the learned potential PET-MAD (77 atoms): 816 s on 16 vCPUs (AMD EPYC).", "a search for a fragment's poses among spectators with the learned potential PET-MAD (83 atoms): 1,265 s on 16 vCPUs (Intel Xeon).", "r²SCAN+rVV10 single point on a slab in our DFT code, with a search for lower electronic states, 4 runs (70 to 83 atoms): 79 to 134 s each on 16 vCPUs (AMD EPYC, Intel Xeon).", "optB88-vdW single point on a slab in our DFT code, with a search for lower electronic states, 4 runs (70 to 83 atoms): 34 to 88 s each on 16 vCPUs (AMD EPYC, Intel Xeon).", "RPBE single point on a slab in our DFT code, with a search for lower electronic states, 4 runs (70 to 83 atoms): 30 to 61 s each on 16 vCPUs (AMD EPYC, Intel Xeon).", "rev-vdW-DF2 force constants of an adsorbate by finite differences in our DFT code, 3 runs (83 atoms): 346 to 505 s each on 16 vCPUs (AMD EPYC, Intel Xeon).", "rev-vdW-DF2 relaxation with a molecule's height held in our DFT code, with the learned potential PET-MAD choosing the steps, 2 runs (83 atoms): 100 to 131 s each on 16 vCPUs (AMD EPYC)."]}